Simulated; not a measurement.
{"formula": "Ca2TbUO6", "space_group": "R3", "property": "refractive index and optical absorption", "method": {"name": "r²SCAN+U by independent particles, moved to HSE06's gap, without excitons, local fields, phonons or spin–orbit coupling", "program": "our DFT code", "known_error": "We have no test on magnets or with 4f electrons held in the core, and in our tests on 54 other crystals with direct gaps over 1.2 eV, it missed the refractive index measured below the gap by 3% on average."}, "notes": ["Spin–orbit coupling, which is left out, splits a partly filled f shell, and may change the gap and this spectrum markedly.", "The onsets share the error of HSE06's gap. We have no test on such magnets, and in our tests on four magnetic dioxides of actinides HSE06 missed the measured gap by 0.3 eV on average.", "Coordinates of k are in the reciprocal axes of the conventional cell.", "The remaining notes are on the crystal's structure and ground state.", "Tb is calculated as trivalent, with its 4f electrons held in the core, so their moment and levels are left out. Its PAW file is pslibrary's, regenerated with an added f projector that was set by agreement with VASP.", "Tb's filled 4f level can really lie above the anions' bands, and narrow the gap greatly.", "The ground state's moments on uranium are the spins alone, without the orbital moments that spin–orbit coupling brings. The real moments on uranium, and their order, may be quite different, or they may vanish.", "The ground state's band edges weren't searched for again with spin–orbit coupling, so its gap with that may be too wide. VASP's runs for spin–orbit coupling didn't start from the ground state's filling of the orbitals, and with a U they may have ended in others.", "In our tests on UO₂, CeO₂ and CeF₃, the gap in r²SCAN+U was about 1 to 3 eV too narrow (against the measured gaps in Chen and Kaltsoyannis, J. Phys. Chem. C 126, 11426, 2022; Lukens et al., Chemical Science, 2023; and Itoh et al., Journal of Luminescence, 2009).", "With spin–orbit coupling a gap in r²SCAN+U is usually too narrow, so it needn't be nearer the real one than the gap without.", "The ground state's values with spin–orbit coupling are our DFT code's without it, plus the changes that VASP finds in r²SCAN+U, since our DFT code can't add it with our PAW files that hold 4f electrons in the core.", "r²SCAN+U can choose the wrong magnetic order, or give one to a crystal that really has none."], "caution": "The crystal's structure or ground state is in some doubt; see the notes after the results.", "structure": {"cell": {"a": 5.837, "c": 15.015}, "sites": [["Ca", "3a", 0, 0, 0], ["Ca", "3a", 0, 0, 0.496], ["Tb", "3a", 0, 0, 0.2183], ["U", "3a", 0, 0, 0.7133], ["O", "9b", 0.0547, 0.3482, 0.7823], ["O", "9b", 0.0624, 0.6928, 0.2866]], "relaxed_in": "r²SCAN+U (U = 1 eV on uranium)", "starting_structure": "a calculated one from the Alexandria database"}, "values": {"refractive_index_at_long_wavelengths": 1.93, "electronic_permittivity": 3.72, "refractive_index_at_589_nm": 1.97, "refractive_index_at_589_nm_by_polarisation": {"across c": 1.97, "along c": 1.95}, "birefringence_at_long_wavelengths": 0.017, "birefringence_at_589_nm": 0.017, "abbe_number": 37, "onset_of_direct_absorption_at_1_per_μm_eV": 4.28, "onset_above_band_gap_eV": 0.23, "onset_of_direct_absorption_at_10_per_μm_eV": 5.69, "direct_absorption_at_589_nm_per_μm": 0, "efficiency_of_an_ideal_solar_cell_0.5_μm_thick_by_direct_absorption_percent": 0.0}, "ground_state": {"method": "r²SCAN+U", "program": "our DFT code", "energy_above_hull_meV_per_atom": 3, "magnetic_order_without_4f_moments": "ferromagnetic", "kind_of_order_is_decided_in_this_method": false}, "notes_on_the_results": {"notes": ["Every transition is moved up by 1.29 eV, which makes the least direct gap 4.05 eV, as in HSE06. That is also its band gap.", "The transition across r²SCAN+U's least direct gap, at a point near k = (0, 0, 1.15), is forbidden or nearly so: its Kane energy 2|p|²/m is under 0.01 eV. The first transition at that point whose mean Kane energy is 1 eV or more lies 2.73 eV higher.", "The polarisations' onsets lie close together: their spread, from where one reaches 1 per μm to where all do, is 0.07 eV.", "Up to 11 eV, the mean ε₂, smoothed by 0.1 eV, has peaks of 3.7 at 6.2 eV and 5.0 at 8.6 eV.", "In a magnet one shift for all transitions is crude, and those within an ion's own shell, which colour many such crystals, are missing. With uranium, spin–orbit coupling could lower the edge by anything from almost nothing to about 1.2 eV, and no value from this spectrum is corrected for that. If p, d or f levels of uranium form a band edge, spin–orbit coupling mixes them, which can brighten a weak or forbidden transition, though not one that parity forbids. The 4f electrons of Tb are held in the core, so every transition from or to them is missing, and the real crystal can absorb light below these onsets. r²SCAN+U misplaces the f levels of uranium, so the transitions from or to them are unreliable.", "The remaining notes are on the crystal's structure and ground state.", "The magnetic order is undecided, since the lowest states are too close to rank with confidence.", "The gap depends on the order: in r²SCAN+U and on the same k-points, another state, with opposed spins and no net moment, has a gap that is 0.09 eV wider."]}, "run_times": {"this_property": ["Our DFT code, HSE06 single point with band energies, 2 runs (10 atoms, 4×4×4 k-mesh, bands at 3 k-points, spin-polarised): 83 s to 2.2 min each on 16 vCPUs (Intel Xeon).", "Our DFT code, PBEsol+U single point, 2 runs (10 atoms, 16 k-points, spin-polarised): 4 to 13 s each on 4 vCPUs (Intel Xeon).", "Our DFT code, PBEsol+U search for the lowest filling of the orbitals (10 atoms, 16 k-points, spin-polarised, light settings): 26 s on 4 vCPUs (Intel Xeon).", "Our DFT code, r²SCAN+U single point with independent-particle optics, 2 runs (10 atoms, 392 k-points, spin-polarised): 57 s (1 k-point for the optics, 44 empty bands) and 3.8 min (59 empty bands, k·p interpolation between the k-points) on 16 vCPUs (Intel Xeon).", "Together these used 2.3 vCPU-hours."]}}